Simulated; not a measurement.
{"formula": "Cu2PSe4", "space_group": "I-42m", "property": "plasma frequency and Fermi velocity", "method": {"name": "r²SCAN", "program": "The DFT code and BoltzTraP2 26.3.1", "known_error": "In our tests on 28 metals, its plasma frequencies missed the measured ones by 13% in the median and were mostly too high, most of all in the magnets Fe and FeSn, at 1.7 and 2.6 times the measured."}, "notes": ["BoltzTraP2 interpolated the bands from 330 irreducible k-points. The sums over the Fermi surface are at 300 K, without spin–orbit coupling. The plasma frequency is Drude's, unscreened. All electrons are taken to have one mean free path λ, which isn't calculated. Correlations that make electrons heavier are left out."], "structure": {"cell": {"a": 5.679, "c": 9.779}, "sites": [["Cu", "4d", 0, 0.5, 0.25], ["P", "2a", 0, 0, 0], ["Se", "8i", 0.238, 0.238, 0.1197]], "relaxed_in": "r²SCAN", "starting_structure": "a calculated one from the Open Quantum Materials Database"}, "values": {"plasma_frequency_eV": 2.37, "rms_fermi_velocity_1e5_m_per_s": 2.16, "resistivity_times_mean_free_path_1e-16_ohm_m2": 20.6, "lowest_plasma_frequency_eV": 2.31, "highest_plasma_frequency_eV": 2.39, "resistivity_times_mean_free_path_along_best_axis_1e-16_ohm_m2": 20.2, "resistivity_times_mean_free_path_along_worst_axis_1e-16_ohm_m2": 21.4}, "ground_state": {"method": "r²SCAN", "program": "dft", "energy_above_hull_meV_per_atom": 0, "magnetic_order": "none"}, "notes_on_the_results": {"notes": ["The plasma frequency is 2.39 eV in the ab plane and 2.31 along c, with a root mean square of 2.37. On their own k-mesh, these sums have 1.03 states per eV and atom at the Fermi level.", "The resistivity times λ is 20.2 × 10⁻¹⁶ Ω m² in the ab plane and 21.4 along c, with a harmonic mean of 20.6."]}, "run_times": {"this_property": ["r²SCAN single point with band energies, 2 runs (7 atoms, 288 k-points): 25 s (bands at 59 k-points) and 32 s (bands at 153 k-points) on 4 vCPUs (AMD EPYC).", "r²SCAN single point with band energies, 3 runs (7 atoms, 288 k-points): from 19 s to 30 s (both of those: bands at 320 k-points) on 16 vCPUs (AMD EPYC), summing to 76 s.", "BoltzTraP2, band interpolation and Boltzmann transport, 3 runs (7 atoms, 3 bands): from 3 s (59 irreducible k-points) to 4 s (330 irreducible k-points) on 4 vCPUs (AMD EPYC), summing to 10 s.", "Together these used 25 vCPU-minutes."]}}